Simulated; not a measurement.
{"formula": "Sr3Al", "space_group": "Cmcm", "property": "magnetic ground state among collinear orders", "method": {"name": "r²SCAN", "program": "dft", "known_error": "On metals with no moment on V to Ni or in an f shell in our tests, it told rightly whether a magnet has a net moment or is an antiferromagnet in 4 of 7, gave moments to 7 of 18 that have no magnetic order, and made weak magnets' moments several times too large. Its competing phases and elements may have used any of our builds. Put on one zero, their energies agreed within 0.13 meV per atom in nine of ten, but about one magnetic run in fifty ended in another state."}, "notes": ["The moments are spins alone, and a site's is that within a sphere whose radius is about 0.4 of its atom's shortest bond."], "caution": "Some of these results are doubtful; see the notes after them.", "values": {"magnetic_order": "ferromagnetic", "kind_of_order_is_decided_in_this_method": false, "net_moment_μB_per_formula_unit": 0.23, "magnetisation_T": 0.016, "site_moments_μB": {"Al": 0.12}, "spin_polarisation_at_fermi_level_percent": -55, "list_of_orders": [{"order": "parallel spins", "energy_meV_per_magnetic_atom": 0}, {"order": "no moments", "energy_meV_per_magnetic_atom": 96}]}, "structure": {"cell": {"a": 4.403, "b": 14.782, "c": 10.799}, "sites": [["Sr", "4c", 0, 0.067, 0.25], ["Sr", "8f", 0, 0.3546, 0.0633], ["Al", "4c", 0, 0.7402, 0.25]], "relaxed_in": "r²SCAN", "starting_structure": "a calculated one from the Alexandria database"}, "ground_state": {"method": "r²SCAN", "program": "dft", "energy_above_hull_meV_per_atom": 47}, "notes_on_the_results": {"notes": ["A rougher run with slight opposed spins ended close enough in energy to parallel spins that those may not be the lowest, so the kind of order isn't decided.", "By their coarse meshes of k-points, the list's energies can be several meV off.", "The polarisation is averaged over about 0.1 eV, and is negative since it favours the minority spin.", "DFT often gives a metal weak moments that the real one lacks, so this one's may not be real.", "This is the lowest state found from six collinear starts. The list's distances and energies, per Al, are from rougher runs with fewer k-points, on the structure to which parallel spins first relaxed. With the two compared states relaxed and with the full k-points, the best other state lies 83 meV per Al higher. One rougher run, whose opposed spins are slight within the atomic spheres, ended 16.3 meV per Al above parallel spins, and isn't counted among the other states. So parallel spins may lead by less or not at all."]}}